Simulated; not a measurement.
{"formula": "GaN", "space_group": "P6_3mc", "property": "point defect", "of": {"defect": "Ba on Ga's site"}, "method": {"name": "DD-RSH-CAM supercell at one k-point, with the atoms relaxed from where r²SCAN left them after a search in PBEsol, and corrected for its size, with r²SCAN's changes of energy in a larger supercell of 140 atoms", "program": "VASP 6.6.1, with our DFT code for the band gap and the permittivities, and pydefect 0.10.1 for the correction", "known_error": "This sort of defect wasn't checked systematically, but donors' levels deeper than 0.1 eV were 0.4 eV from measured ones on average, and anion vacancies' 0.2 eV; those tests had no larger supercell and no relaxation in the hybrid. This method failed a later check on impurities of many sorts, though it would have passed without the cases in Ge. It missed 6 of 24 measured levels, and we allowed at most a fifth. With each missed one put at a band edge, it was off by 19% of the gap on average, and a guess of mid-gap by 28%. That leaves out 82 more, which it hadn't settled or hadn't been run for. Of the 17 in hosts other than Ge it missed 3, and was off by 14%, against that guess's 25%."}, "notes": ["Charges from +3 to −1 were calculated, in a supercell of 72 atoms whose images lie 9.5 Å apart. There, at one mean-value k-point, away from Γ, VASP relaxed 22 defect structures with PBEsol, and then, with r²SCAN, the best at each charge that the defect held. A relaxation stops, often at its first step in the second functional, once it is predicted to gain under 4 meV more in the first or 8 meV in the second, and that gain is counted. One that runs out of steps may have up to 50 meV left. The size correction (after Kumagai and Oba) uses a static permittivity of 9.6 to 10.6 by axis.", "Each charge's spin was chosen at a k-point that splits degenerate levels, and in PBEsol unless another came close there, so a higher one may be the true one. Only the nearest neighbours are listed, so longer bonds may be left out.", "The remaining notes are on the crystal's structure and ground state.", "The gap in r²SCAN is typically 20 to 30% too narrow, by our tests."], "caution": "Some of these results are doubtful; see the notes after them.", "structure": {"cell": {"a": 3.183, "c": 5.183}, "sites": [["Ga", "2b", "1/3", "2/3", 0], ["N", "2b", "1/3", "2/3", 0.3768]], "relaxed_in": "r²SCAN", "starting_structure": "a calculated one from the Materials Project"}, "values": {"host_band_gap_eV": 3.63, "stable_charges": [1, 0, -1], "further_charges_may_be_stable": true, "transition_levels": [{"charges": "+1/0", "above_valence_band_eV": 0.9, "below_conduction_band_eV": 2.73}, {"charges": "0/-1", "above_valence_band_eV": 1.77, "below_conduction_band_eV": 1.86}], "capture_of_a_carrier": {"charge_before": 0, "captures": "electron", "zero_phonon_line_eV": 1.86, "relaxation_energy_eV": 0.69, "mean_phonon_energy_meV": 53, "huang_rhys_factor": 13.1, "classical_barrier_to_nonradiative_capture_eV": 0.49, "emission_peak_if_radiative_eV": 1.17, "emission_width_at_300_K_eV": 0.51}}, "ground_state": {"method": "r²SCAN", "program": "our DFT code", "energy_above_hull_meV_per_atom": 0, "magnetic_order": "none"}, "notes_on_the_results": {"notes": ["VASP then relaxed the perfect cell and six of the defect's structures in DD-RSH-CAM, on the same lattice. The perfect cell's atoms hardly moved. The valence-band top is the perfect cell's highest level, moved by r²SCAN's step from its k-point to the true top, and the gap of 3.6 eV is DD-RSH-CAM's by our DFT code. DD-RSH-CAM's share of exact exchange falls from 100% at short range to 18% at long range, which is the inverse of the crystal's electronic permittivity, and is half way between at 0.3 Å.", "A charge of +2 isn't counted, since in r²SCAN the last carrier at +2 lies on the host, and is repelled by the defect.", "With r²SCAN, VASP also relaxed the states that are stable or nearly so in a larger supercell, of 140 atoms whose images lie 12.2 Å apart, and corrected them likewise. That changed their energies by −0.13 eV at +2, −0.14 eV at +1, −0.42 eV at 0 and −0.49 eV at −1. DD-RSH-CAM wasn't run in that cell, and its energies at those charges are given the same changes. A still larger cell might move a level by up to as much again, either way.", "As the Fermi level rises through the gap, the defect's charge seems to go from +2 to +1, then 0, then −1. (+2/+1) isn't settled, and came out 0.72 eV above the valence-band top and 2.91 eV below the conduction-band bottom. (+1/0) lies 0.90 eV above the valence-band top and 2.73 eV below the conduction-band bottom. (0/−1) lies 1.77 eV above the valence-band top and 1.86 eV below the conduction-band bottom.", "Counting from the valence-band top, the study from r²SCAN's energies, in HSE06's gap of 3.2 eV, has (+2/+1) at 0.21 eV; (+1/0) unsettled at 0.65 eV; (0/−1) at 1.16 eV. That puts (+2/+1) 2.98 eV and (0/−1) 2.04 eV below HSE06's conduction-band bottom. That study's energy at a charge of 0 isn't plain r²SCAN's, whose self-interaction tends to spread a carrier. The trapped hole's energy is taken from its orbital, as calculated in the same structure without that carrier. Not all of that study's levels are settled.", "At a charge of −1, it has 4 N at 2.40 to 2.48 Å, where Ga had 4 N at 1.95 Å. At a charge of 0, with one unpaired electron and 64% of the atoms' spin on one N, it has 4 N at 2.39 to 2.45 Å, where Ga had 4 N at 1.95 Å. At a charge of +1, with two unpaired electrons and 69% of the atoms' spin on two N, it has 4 N at 2.39 to 2.43 Å, where Ga had 4 N at 1.95 Å. At a charge of +2, with one unpaired electron and 74% of the atoms' spin on three N, it has 4 N at 2.39 to 2.44 Å, where Ga had 4 N at 1.95 Å.", "The defect's own relaxation in DD-RSH-CAM gained 0.15 eV at +3, 0.13 eV at +2, 0.26 eV at +1, 0.09 eV at 0 and 0.05 eV at −1. With self-interaction taken out, the study in r²SCAN traps a hole 1.16 eV from the valence-band top, at a charge of 0. Methods can differ by half an eV or more on such a carrier, even on one structure.", "At a charge of 0 the defect can capture an electron from the conduction-band bottom, which frees 1.86 eV. The atoms then move, by 3.9 amu^½ Å in mass-weighted distance, and give 0.69 eV to phonons, so the emission peaks at 1.17 eV. Of that relaxation, 0.18 eV is the correction for the cell's size, mostly for the ions' polarisation beyond it. The motion and its forces are only those within the cell. By the forces that set off that motion, the phonons' mean energy is 53 meV, and so the Huang–Rhys factor is 13. That makes the band 0.45 eV wide at half its height in the cold, and 0.51 eV at 300 K. The two states' parabolas cross 0.49 eV up, which is the classical barrier to capture without light. Any error in DD-RSH-CAM's gap passes into these energies. Stiff modes rule the phonons' mean energy, so the Huang–Rhys factor is a lower bound. This hybrid's light wasn't checked against measurement.", "The functionals r²SCAN, HSE06 and DD-RSH-CAM agree that this defect can turn positive (a donor level) or negative (an acceptor level), and that it is stable at a charge of +1, 0 and −1. A level counts here however deep it is, and needn't dope the crystal. Further charges may be stable in each. Of the levels that can be compared, (+1/0) differs most: HSE06 and DD-RSH-CAM put it 11% and 25% of the way up their gaps, and differ by 14% of the gap. Levels that aren't settled in r²SCAN are left out of this comparison, and the functionals may differ more on those. These results aren't independent: each hybrid starts from r²SCAN's structures and spins and tries no other charge, and r²SCAN takes HSE06's band edges.", "Across a series of dopants on Ga's site in this crystal, r²SCAN, HSE06 and DD-RSH-CAM mostly agree on the trend of the levels that all three give as values. Among 13 dopants, 24 pairs of those levels have the same charges and lie at least 5% of the gap apart in some functional, and all three put 23 of these pairs in the same order. That leaves out any level that one of them doesn't settle, on which they may agree less. On whether a dopant can turn positive, negative, both or neither anywhere in the gap, they agree for 11 of the 13 whose stable charges all three give."]}, "run_times": {"this_property": ["Our DFT code, r²SCAN DFPT permittivity and Born charges with their ground state (4 atoms, 486 k-points, further k-points of its own for the field's response): 12 s on 4 vCPUs (Intel Xeon).", "Our DFT code, RPA@r²SCAN dielectric matrix at one q-point with its ground state (4 atoms, 18 k-points, 408 empty bands, 150 eV screening cutoff): 4 s on 4 vCPUs (AMD EPYC).", "Our DFT code, DD-RSH-CAM single point (4 atoms, 245 k-points): 9 s on 16 vCPUs (AMD EPYC).", "Our DFT code, r²SCAN single point (4 atoms, 245 k-points): 5 s on 4 vCPUs (AMD EPYC).", "Our DFT code, HSE06 single point (4 atoms, 245 k-points): 9 s on 16 vCPUs (AMD EPYC).", "Our DFT code, r²SCAN single point with band energies (4 atoms, 486 k-points, bands at 4 k-points): 3 s on 4 vCPUs (AMD EPYC).", "Our DFT code, r²SCAN DFPT Γ-point phonons, permittivity and Born charges with their ground state (4 atoms, 486 k-points, further k-points of its own for the field's response): 17 s on 4 vCPUs (AMD EPYC).", "pydefect, finite-size charge corrections, 42 runs: 2 to 4 s each on 4 vCPUs, summing to 1.7 min.", "Its runs, timed or not, include those on the perfect crystal, and the semilocal search for the defect's structures."]}}